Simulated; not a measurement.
{"formula": "NaLiCd2F6", "space_group": "R3", "property": "refractive index and optical absorption", "method": {"name": "r²SCAN by independent particles, moved to HSE06's gap, without excitons, local fields, phonons or spin–orbit coupling", "program": "dft", "known_error": "In our tests on 54 crystals with direct gaps over 1.2 eV, it missed the refractive index measured below the gap by 3% on average, while Abbe numbers were about a quarter too high, and absorption near the edge was often only half the measured."}, "notes": ["The onsets rest on HSE06's gap, which is too narrow in such halides, and leave out excitons, which lower a real edge and so take back part of that error. In our tests on five, that gap lay from 1.5 eV under the measured edge of absorption to 0.3 above it.", "The remaining notes are on the crystal's structure and ground state.", "The gap of a halide in r²SCAN is typically 25 to 35% too narrow, by our tests."], "values": {"refractive_index_at_long_wavelengths": 1.48, "electronic_permittivity": 2.2, "refractive_index_at_589_nm": 1.49, "refractive_index_at_589_nm_by_polarisation": {"across c": 1.5, "along c": 1.49}, "birefringence_at_long_wavelengths": 0.011, "birefringence_at_589_nm": 0.011, "abbe_number": 69, "onset_of_direct_absorption_at_1_per_μm_eV": 6.4, "onset_above_band_gap_eV": 0.64, "onset_of_direct_absorption_at_10_per_μm_eV": 6.91, "direct_absorption_at_589_nm_per_μm": 0, "efficiency_of_an_ideal_solar_cell_0.5_μm_thick_by_direct_absorption_percent": 0.0}, "structure": {"cell": {"a": 5.544, "c": 14.63}, "sites": [["Na", "3a", 0, 0, 0], ["Li", "3a", 0, 0, 0.4947], ["Cd", "3a", 0, 0, 0.2852], ["Cd", "3a", 0, 0, 0.7891], ["F", "9b", -0.004, 0.7122, 0.3974], ["F", "9b", 0.0354, 0.3409, 0.5584]], "relaxed_in": "r²SCAN", "starting_structure": "a calculated one from the Alexandria database"}, "ground_state": {"method": "r²SCAN", "program": "dft", "energy_above_hull_meV_per_atom": 45, "magnetic_order": "none"}, "notes_on_the_results": {"notes": ["Every transition is moved up by 1.39 eV, which makes the least direct gap 5.76 eV, as in HSE06. That is also its band gap.", "The transition across r²SCAN's least direct gap, at Γ, is forbidden or nearly so: its Kane energy 2|p|²/m is under 0.01 eV. The first transition at that point whose mean Kane energy is 1 eV or more lies 0.82 eV higher.", "Direct absorption that is under 1 per μm, but can still matter in a thick piece, begins at the least direct gap of 5.76 eV.", "Some polarisation reaches 1 per μm at 6.37 eV, and at 6.53 eV all of them do, a spread of 0.16 eV. By axis, it is first reached at 6.37 eV across c and 6.53 eV along c.", "Up to 13 eV, the mean ε₂, smoothed by 0.1 eV, has a peak of 1.3 at 9.1 eV."]}, "run_times": {"this_property": ["HSE06 single point with band energies (10 atoms, 50 k-points, bands at 2 k-points): 18 s on 16 vCPUs (Intel Xeon).", "r²SCAN single point with independent-particle optics (10 atoms, 5×5×5 k-mesh, 77 bands, k·p interpolation between the k-points): 27 s on 4 vCPUs (Intel Xeon).", "r²SCAN single point with independent-particle optics (10 atoms, 5×5×5 k-mesh, 1 k-point for the optics, 18 empty bands): 10 s on 4 vCPUs (Intel Xeon).", "Together these used 7.3 vCPU-minutes."]}}